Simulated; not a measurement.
{"formula": "BaPdAgSn2", "space_group": "P4/nmm", "property": "relaxed structure and formation energy", "method": {"name": "r²SCAN", "program": "dft", "known_error": "On alloys and other crystals with few anions or none in our tests, it missed measured formation enthalpies by 0.05 eV per atom and volumes by 1.5% on average. Its competing phases and elements may have used any of our builds. Put on one zero, their energies agreed within 0.13 meV per atom in nine of ten, but about one magnetic run in fifty ended in another state."}, "notes": ["A learned potential took the relaxation's first steps, and DFT finished it. No distortion of lower symmetry was looked for, except any that an order of spins or orbitals brings, so the crystal may be unstable against one.", "The values with spin–orbit coupling rest on a further run, with no atom moved. All the others leave it out.", "The hull is built from a list of measured and predicted phases of these elements, in the same method. Most of those were relaxed by a learned potential and then loosely by DFT, which in a few left the potential's cell as it was.", "In our tests the cohesive energies of 22 transition metals missed by 0.4 eV per atom on average, and a compound carries its elements' errors in proportion.", "The states at the Fermi level are averaged over about 0.1 eV.", "A label such as Sn1 counts that element's sites, in the structure's order.", "The formation energy is relative to bcc Ba, fcc Pd (ferromagnetic in r²SCAN, unlike the real metal; the moments lower that metal by about 10 meV per Pd atom), fcc Ag and grey Sn.", "Our list of phases has no other structure of this formula, so none was compared.", "r²SCAN puts grey tin, the reference for Sn, about 0.1 eV per atom too far below white tin, the metal (against the real difference in Mehl et al., arXiv:2010.07168). So a metal's formation energy can be about 0.1 eV too high for each Sn atom, as our fit to measured intermetallics also finds, with a wide scatter. That changes its energy above the hull only where elemental Sn is a competing phase."], "values": {"formation_energy_eV_per_atom": -0.591, "energy_above_hull_meV_per_atom": 7, "cohesive_energy_eV_per_atom": 3.7, "band_gap_eV": 0.0, "states_at_fermi_level_per_eV_per_atom": 0.48, "unenhanced_sommerfeld_coefficient_mJ_per_K2_per_mol_of_atoms": 1.13, "density_g_per_cm3": 7.67, "volume_Å3_per_atom": 25.5, "magnetic_order": "none", "formation_energy_with_spin_orbit_eV_per_atom": -0.59, "band_gap_with_spin_orbit_eV": 0.0, "states_at_fermi_level_with_spin_orbit_per_eV_per_atom": 0.48, "dimensions_of_bonding": 3, "is_polar": false, "nearest_neighbours_Å": {"Pd–Sn": 2.71, "Ag–Sn": 2.84, "Ba–Sn": 3.62}, "neighbours": {"Ba": "8 Sn (4 at 3.62 and 4 at 3.67 Å), 4 Ag at 3.65 Å and 4 Pd at 3.70 Å [1 more Sn at 4.25 Å]", "Pd": "5 Sn (1 at 2.71 and 4 at 2.73 Å) and 4 Ba at 3.70 Å", "Ag": "4 Sn at 2.84 Å, 4 Ag at 3.40 Å and 4 Ba at 3.65 Å", "Sn1": "4 Pd at 2.73 Å, 4 Sn at 3.40 Å and 4 Ba at 3.67 Å", "Sn2": "1 Pd at 2.71 Å, 4 Ag at 2.84 Å and 4 Ba at 3.62 Å [1 more Ba at 4.25 Å]"}, "lowest_mixture_of_other_formulas": [{"formula": "BaPdSn2", "space_group": "Cmcm", "share_of_atoms": 0.8, "formation_energy_eV_per_atom": -0.748, "structure_is_by_analogy": true}, {"formula": "Ag", "share_of_atoms": 0.2}], "energy_above_that_mixture_meV_per_atom": 7}, "structure": {"origin_choice": 2, "cell": {"a": 4.807, "c": 11.037}, "sites": [["Ba", "2c", 0.25, 0.25, 0.2484], ["Pd", "2c", 0.25, 0.25, 0.618], ["Ag", "2a", 0.75, 0.25, 0], ["Sn", "2b", 0.75, 0.25, 0.5], ["Sn", "2c", 0.25, 0.25, 0.8634]], "relaxed_in": "r²SCAN", "before_relaxation": {"source": "a calculated one from the Open Quantum Materials Database", "space_group": "P4/nmm", "origin_choice": 2, "cell": {"a": 4.824, "c": 11.109}, "sites": [["Ba", "2c", 0.25, 0.25, 0.2482], ["Pd", "2c", 0.25, 0.25, 0.6199], ["Ag", "2a", 0.75, 0.25, 0], ["Sn", "2b", 0.75, 0.25, 0.5], ["Sn", "2c", 0.25, 0.25, 0.8631]]}}, "notes_on_the_results": {"notes": ["No lower state came from starting with parallel spins."]}, "run_times": {"relaxation_and_ground_state": ["The learned potential PET-MAD, first guess at the structure, which DFT may not use (10 atoms): 14 s on 4 vCPUs (AMD EPYC).", "r²SCAN single point, 5 runs (10 atoms): from 5 s (128 k-points, light settings) to 25 s (384 k-points) on 4 vCPUs (AMD EPYC), summing to 68 s.", "r²SCAN relaxation (10 atoms, 144 k-points, 4 steps): 11 s on 16 vCPUs (AMD EPYC).", "r²SCAN single point with band energies (10 atoms, 192 k-points, bands at 101 k-points): 14 s on 16 vCPUs (AMD EPYC).", "r²SCAN single point with density of states (10 atoms, 72 k-points, 576-point k-mesh for the density of states): 23 s on 4 vCPUs (AMD EPYC).", "r²SCAN+SOC single point with density of states (10 atoms, 72 k-points, 576-point k-mesh for the density of states): 27 s on 16 vCPUs (AMD EPYC).", "Together these used 21 vCPU-minutes."]}}